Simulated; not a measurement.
{"formula": "Rb3Tl2I5", "space_group": "C2/m", "property": "point defect", "of": {"defect": "Sr on Rb's site", "site": ["Rb", "4i", 0.2038, 0, 0.7958]}, "method": {"name": "r²SCAN+rVV10 supercell at one k-point, searched from several starting structures in PBEsol, corrected for its size, and set against HSE06's band edges", "program": "VASP 6.6.1, with our DFT code for the band edges and the permittivity, and pydefect 0.10.1 for the correction"}, "notes": ["Charges from +1 to −1 were calculated, in a supercell of 50 atoms whose images lie 12.4 Å apart. There, at one mean-value k-point, away from Γ, VASP relaxed eleven defect structures with PBEsol, and then, with r²SCAN+rVV10, the best at each charge that the defect held. A relaxation stops, often at its first step in the second functional, once it is predicted to gain under 4 meV more in the first or 8 meV in the second, and that gain is counted. One that runs out of steps may have up to 50 meV left. The size correction (after Kumagai and Oba) uses a static permittivity of 6.9 to 8.9 by axis. Of two sites it is on the one that is lowest at a charge of +1, by 0.02 eV in PBEsol. Its other charges were started only there, and on another site its levels may differ.", "Only the nearest neighbours are listed, so longer bonds may be left out. In such a compound of Tl, HSE06's gap may be too wide as well as too narrow, and the levels' depths err with it. The edges' error also passes into the formation energies of charged states, and of those with a shallow or localised carrier.", "The remaining notes are on the crystal's structure and ground state.", "Without spin–orbit coupling, the gap in r²SCAN+rVV10 of a halide of Tl or Pb is typically about 10% too narrow.", "With spin–orbit coupling a gap in r²SCAN+rVV10 is usually too narrow, so it needn't be nearer the real one than the gap without."], "caution": "Some of these results are doubtful; see the notes after them.", "structure": {"cell": {"a": 16.777, "b": 5.072, "c": 12.377, "beta": 119.38}, "sites": [["Rb", "2a", 0, 0, 0], ["Rb", "4i", 0.2038, 0, 0.7958], ["Tl", "4i", 0.4021, 0, 0.5961], ["I", "2c", 0, 0, 0.5], ["I", "4i", 0.1962, 0, 0.3111], ["I", "4i", 0.402, 0, 0.1075]], "relaxed_in": "r²SCAN+rVV10", "starting_structure": "a calculated one from the Alexandria database"}, "values": {"host_band_gap_eV": 3.81, "stable_charges": [1, 0], "further_charges_may_be_stable": true, "transition_levels": [{"charges": "+1/0", "above_valence_band_eV": 3.1, "below_conduction_band_eV": 0.7, "kind": "electron localised at the defect"}], "formation_energy_with_fermi_level_at_valence_band_top_eV": {"+1": -1.96, "0": 1.15}, "formation_energy_with_fermi_level_in_mid_gap_eV": -0.05, "growth_for_these_energies": {"favours_the_defect": "most", "chemical_potentials_from_elements_at_0_K_eV": {"Sr": -3.03, "Rb": -1.97}, "in_equilibrium_with": ["the phases into which the crystal would decompose, in its place", "elemental Tl", "solid RbI from the Materials Project", "solid TlI from the Materials Project", "solid Rb₄SrI₆ from Alexandria"]}, "unpaired_electrons": {"+1": 0, "0": 1}, "capture_of_a_carrier": {"charge_before": 0, "captures": "hole", "zero_phonon_line_eV": 3.1, "relaxation_energy_eV": 0.96, "mean_phonon_energy_meV": 6, "huang_rhys_factor": 157.3, "classical_barrier_to_nonradiative_capture_eV": 1.2, "emission_peak_if_radiative_eV": 2.15, "emission_width_at_300_K_eV": 0.53}}, "ground_state": {"method": "r²SCAN+rVV10", "program": "our DFT code", "energy_above_hull_meV_per_atom": 13, "magnetic_order": "none"}, "notes_on_the_results": {"notes": ["Aligned by the mean electrostatic potential, HSE06's valence-band top lies 0.22 eV below r²SCAN+rVV10's, and its conduction-band bottom 0.19 eV above r²SCAN+rVV10's, whose gap is 3.40 eV with the supercell's settings. These values leave out spin–orbit coupling, which narrows the ground state's gap by 0.44 eV. Unless it is said below, a deep level stays put while those edges move, so its depth changes by that edge's shift.", "At the level (+1/0) the electron is localised on a pair of Tl that were 4.92 Å apart. Its energy is taken from the orbital that it fills, in the distorted cell with that orbital empty, since r²SCAN would spread it out, and moves with the conduction-band bottom from r²SCAN to HSE06. It isn't known whether the defect can turn negative, since no starting structure put a second electron into the first one's distortion.", "At a charge of +1, it has 6 I at 3.32 to 3.36 Å, where Rb had 6 I at 3.58 to 3.65 Å. At a charge of 0 the defect has the localised electron. It is shared by two Tl, which close from 4.92 to 3.53 Å and hold 36% of its orbital each.", "These energies put the crystal 13 meV per atom above its competing phases of other formulas, which is within the functional's error, so it is taken as level with them, which narrows the chemical potentials' range or fixes them.", "At a charge of 0 the defect can capture a hole from the valence-band top, which frees 3.10 eV. The atoms then move, by 18.6 amu^½ Å in mass-weighted distance, and give 0.96 eV to phonons, so the emission peaks at 2.15 eV. Of that relaxation, 0.23 eV is the correction for the cell's size, mostly for the ions' polarisation beyond it. The motion and its forces are only those within the cell. By the forces that set off that motion, the phonons' mean energy is 6 meV, and so the Huang–Rhys factor is 157. That makes the band 0.18 eV wide at half its height in the cold, and 0.53 eV at 300 K. The two states' parabolas cross 1.2 eV up, which is the classical barrier to capture without light. Any error in HSE06's gap passes into these energies. Stiff modes rule the phonons' mean energy, so the Huang–Rhys factor is a lower bound. The hole is taken from its band's edge, though by this method it first traps itself in this crystal, by 0.43 eV, which would lower the zero-phonon line by as much. In our tests in GaN, this method's emission peaks were 0.15 to 0.9 eV too low.", "At a charge of −1 the extra electrons spread widely from each of the search's usual starting structures that settled in PBEsol, whose conduction band lies too low. So four distorted starting structures were relaxed again at a k-point where that band lies 0.14 eV higher. None gave a settled structure with those electrons localised in the gap. A DX centre isn't ruled out.", "By this method an electron also traps itself in the perfect crystal, by 0.31 eV, so no more than the rest of its depth binds it to the defect.", "I₂ is taken as no richer than at 1000 K and 1 bar, and all else is at 0 K. With the Fermi level less than 1.96 eV above the valence-band top its energy is below zero, so it would form until it had pushed the Fermi level back."], "on_the_method": {"known_error": "Twenty donors' levels were 0.15 eV from measured ones on average, but the seven deeper than 0.1 eV were 0.4 off and the worst 1.4; formation energies were 0.5 eV off for Schottky and Frenkel pairs, nearly all in halides, and a like calculation of neutral oxygen vacancies was 0.8 eV off."}}, "run_times": {"this_property": ["Our DFT code, r²SCAN single point, 2 runs (10 atoms): 10 s (20 k-points) and 22 s (108 k-points) on 4 vCPUs (Intel Xeon).", "Our DFT code, r²SCAN single point with band energies (10 atoms, 20 k-points, bands at 62 k-points): 12 s on 16 vCPUs (Intel Xeon).", "Our DFT code, r²SCAN single point with band energies, 2 runs (10 atoms): 16 s (54 k-points, bands at 4 k-points) and 44 s (20 k-points, bands at 44 k-points) on 4 vCPUs (Intel Xeon).", "Our DFT code, HSE06 single point with band energies (10 atoms, 16 k-points, bands at 4 k-points): 77 s on 16 vCPUs (AMD EPYC).", "Our DFT code, r²SCAN DFPT Γ-point phonons, permittivity and Born charges with their ground state (10 atoms, 20 k-points, further k-points of its own for the field's response): 71 s on 16 vCPUs (Intel Xeon).", "pydefect, finite-size charge corrections, 13 runs: 2 to 5 s each on 4 vCPUs (Intel Xeon), summing to 35 s.", "Its runs, timed or not, include those on the perfect crystal, and any on an element, but not those behind its hull of competing phases."]}}